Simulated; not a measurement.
{"formula": "Mg2BiSe", "space_group": "R-3m", "property": "optical response and colour of a metal", "method": {"name": "r²SCAN", "program": "dft", "known_error": "In our tests on 21 metals, its reflectance near 633 nm missed the measured one by 4 percentage points in the median, but by 19 to 28 in copper, TiN and AuAl₂, and in an earlier test by 38 in VN."}, "notes": ["The spectrum is that of independent particles, without local fields or spin–orbit coupling. The free electrons' damping isn't calculated, but taken as 0.1 eV. The transitions between bands are smeared by 0.1 eV, and their lifetimes, which would smooth peaks and dips, are left out.", "The lowest plasmon is taken as the first energy at which ε₁ rises through zero with an ε₂ under 2, or under 5 if that zero is sharp. The strongest peak of energy loss can lie far higher. Over 8 eV ε₁ often grazes zero, so the plasmon can be many eV wide, and another zero could have counted. Its energy hasn't been tested against measurement."], "structure": {"cell": {"a": 3.893, "c": 21.797}, "sites": [["Mg", "6c", 0, 0, 0.2385], ["Bi", "3a", 0, 0, 0], ["Se", "3b", 0, 0, 0.5]], "relaxed_in": "r²SCAN", "starting_structure": "a calculated one from the Alexandria database"}, "values": {"unscreened_plasma_energy_of_free_electrons_eV": 4.73, "least_unscreened_plasma_energy_over_polarisations_eV": 0.58, "polarisation_of_plasmon_and_onset": "across c", "lowest_plasmon_eV": 15.37, "interband_onset_eV": 1.23, "reflectance_percent": {"450 nm": 30, "550 nm": 44, "633 nm": 47, "650 nm": 47}, "permittivity_at_633_nm": {"ε1": 0.59, "ε2": 8.0}, "dip_in_reflectance": {"wavelength_nm": 400, "reflectance_percent": 24}, "interband_ε2": {"0.5 eV": 0.48, "0.75 eV": 0.5, "1 eV": 0.49, "1.25 eV": 0.92, "1.5 eV": 5.7, "2 eV": 7.1, "3 eV": 3.3, "5 eV": 10}, "colour_CIELAB": {"L*": 72, "a*": -3, "b*": 16, "C*": 16}, "sunlight_absorbed_by_an_opaque_piece_percent": 53, "daylight_through_a_10_nm_film_percent": 45, "width_of_hyperbolic_range_eV": 1.0, "absorption_of_a_small_sphere_in_water_um2_per_um3": {"400 to 700 nm": 24, "700 to 1350 nm": 8.5}, "mean_interband_ε2_from_800_to_2500_nm": 1.4}, "ground_state": {"method": "r²SCAN", "program": "dft", "energy_above_hull_meV_per_atom": 88, "magnetic_order": "none"}, "notes_on_the_results": {"notes": ["A reflectance is a flat surface's at normal incidence, and the colour is that of its mirror reflection in daylight. They and ε are means over polarisations. The film is free-standing, and the sunlight is AM1.5G. The sphere is far smaller than the wavelength, and a value for a range is a mean over photon energy. The dip is the lowest clear local minimum from 390 to 750 nm, and its place is only rough.", "The crystal is so anisotropic that the film is calculated from the whole tensor of ε, and not from its mean. The film's value is the daylight that passes through flat grains which are much wider than the wavelength, averaged over all their orientations, for unpolarised light that falls face on. A single crystal 10 nm thick would pass 38 to 55%, depending on its orientation. A film whose grains are far smaller than its thickness would pass 47%, by Bruggeman's effective medium. We haven't tested either model of the grains against a measured film, and grains of a size between them can give a value outside both.", "The free electrons' plasma energy is 4.73 eV (5.8 across c and 0.6 along c). The plasmon is given for light polarised across c, where the crystal conducts best. That polarisation's ε₁ first rises through zero at 1.40 eV, but with an ε₂ of 6.5 that is too damped to count as a plasmon. The lowest zero that is sharp, or has little loss, is the plasmon at 15.37 eV.", "Up to 8 eV, the mean ε₂ of the transitions between bands has local peaks of 9.9 at 1.8 eV and 15 at 4.2 eV. For light polarised across c, the ε₂ of the transitions between bands first reaches 1 at 1.23 eV. A clear window, in which it stays under 1 just above the plasmon, is looked for only where the plasmon lies under 5 eV.", "At 633 nm, by axis, ε is −5.1 + 11i across c and 12 + 1.3i along c. Depending on the polarisation, it reflects 56% across c and 31% along c, a contrast of 25 points.", "Between 0.5 and 5 eV, a small sphere of it in water absorbs with its most prominent peak at 2.56 eV, where its cross-section for each volume is 37 μm² per μm³ and ε is −1.8 + 4.4i for the polarisation that absorbs most. The sphere's plasmon needs ε₁ near −3.5 and a small ε₂.", "From 0.3 eV, the lowest energy that is looked at, to 1.30 eV the crystal is hyperbolic: ε₁ is negative for one polarisation and positive for another, and in both larger in size than ε₂. The loss matters least at 0.85 eV, where ε is −35 + 5.9i across c and 9.6 + 0.52i along c. Its upper end is set by the negative ε₁, and just beyond it ε is −3.2 + 3.9i across c."]}, "run_times": {"this_property": ["r²SCAN single point with independent-particle optics (4 atoms, 722 k-points, 361-point k-mesh for the optics, 54 bands, k·p interpolation between the k-points): 31 s on 4 vCPUs (AMD EPYC)."]}}